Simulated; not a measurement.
{"formula": "BiSb3Te6", "space_group": "Cm", "property": "point defect", "of": {"defect": "Pb on Bi's site"}, "method": {"name": "HSE06 supercell at one k-point, with the atoms held where r²SCAN+rVV10 left them after a search in PBEsol, and corrected for its size", "program": "VASP 6.6.1, with our DFT code for the band gap and the permittivities, and pydefect 0.10.1 for the correction", "known_error": "Only two deep acceptors' levels were checked, which were 0.06 and 0.13 eV deeper than measured."}, "notes": ["Spin–orbit coupling is left out, and could move a level in the 6p shell of Pb by half an eV or more, though hardly one in its 6s shell.", "Only the nearest neighbours are listed, so longer bonds may be left out.", "A shallow level's depth isn't the hybrid's own, since the model takes its mass and permittivity from the study in r²SCAN.", "The remaining notes are on the crystal's structure and ground state.", "The ground state's two gaps alone don't show whether spin–orbit coupling has inverted the bands.", "Without spin–orbit coupling, the gap in r²SCAN+rVV10 of a compound of Pb, Bi or Po can be far wider than the real one, as it is in PbTe and Bi₂Te₃.", "With spin–orbit coupling a gap in r²SCAN+rVV10 is usually too narrow, unless the bands are inverted, so it needn't be nearer the real one than the gap without."], "caution": "Some of these results are doubtful; see the notes after them.", "values": {"host_band_gap_eV": 0.52, "stable_charges": [0, -1], "transition_levels": [{"charges": "0/-1", "above_valence_band_eV": 0.0, "below_conduction_band_eV": 0.52, "kind": "shallow acceptor"}]}, "structure": {"cell": {"a": 20.88, "b": 4.313, "c": 7.473, "beta": 96.87}, "sites": [["Bi", "2a", 0, 0, 0], ["Sb", "2a", 0.1931, 0, 0.3981], ["Sb", "2a", 0.4961, 0, 0.5022], ["Sb", "2a", 0.6881, 0, 0.8981], ["Te", "2a", 0.095, 0, 0.6962], ["Te", "2a", 0.2715, 0, 0.0896], ["Te", "2a", 0.4147, 0, 0.7988], ["Te", "2a", 0.5965, 0, 0.2028], ["Te", "2a", 0.7718, 0, 0.5937], ["Te", "2a", 0.9153, 0, 0.3132]], "relaxed_in": "r²SCAN+rVV10", "starting_structure": "a calculated one from the Alexandria database"}, "ground_state": {"method": "r²SCAN+rVV10", "program": "our DFT code", "energy_above_hull_meV_per_atom": 0, "magnetic_order": "none"}, "notes_on_the_results": {"notes": ["Charges from +1 to −1 were calculated, in a supercell of 50 atoms whose images lie 11.4 Å apart. There, at one mean-value k-point, away from Γ, VASP relaxed six defect structures with PBEsol, and then, with r²SCAN+rVV10, the best at each charge that the defect held. A relaxation stops, often at its first step in the second functional, once it is predicted to gain under 4 meV more in the first or 8 meV in the second, and that gain is counted. One that runs out of steps may have up to 50 meV left. The size correction (after Kumagai and Oba) uses a static permittivity of 24 to 196 by axis, from our DFT code's perturbation theory with r²SCAN. That functional gives this crystal a direct gap of only 0.38 eV, so the permittivity is a rough one, from a coarse k-mesh that avoids the points of high symmetry.", "VASP then ran HSE06 on two of the defect's structures and on the perfect cell, with the atoms held. Those are the states that were stable in r²SCAN or might become so, and the hybrid hasn't tested any other charge. The valence-band top is the perfect cell's highest level, moved by r²SCAN's step from its k-point to the true top, and the gap of 0.5 eV is HSE06's by our DFT code. These values leave out spin–orbit coupling, which narrows the ground state's gap by 0.29 eV.", "As the Fermi level rises through the gap, the defect's charge goes from 0 to −1. (0/−1) is shallow: no deeper state of its hole was found, and a hydrogen-like model with a calculated band mass of 0.16 free-electron masses binds it by under 0.01 eV. No positive state was found to be stable in the gap.", "Counting from the valence-band top, the study from r²SCAN+rVV10's energies, in the same gap, has (0/−1) shallow, under 0.01 eV from the valence-band top by a hydrogen-like model.", "At a charge of −1, it has 6 Te at 3.13 to 3.28 Å, where Bi had 6 Te at 3.07 to 3.21 Å.", "In HSE06 some of the charge is in a band at a charge of 0, so that state is left out.", "These further numbers aren't settled. A state at a charge of 0 isn't counted, since some of the charge is in a band. If it is counted, then by HSE06's own states, at 0 and −1, (0/−1) lies 0.25 eV inside the valence band. The energy of so spread a hole depends on the cell. At its one k-point, the perfect crystal's highest filled level lies 0.39 eV below the valence-band top, and the hole gains up to 0.08 eV by exchange with itself."]}, "run_times": {"this_property": ["Our DFT code, r²SCAN single point, 2 runs (10 atoms): 8 s (36 k-points) and 26 s (135 k-points) on 4 vCPUs (AMD EPYC).", "Our DFT code, r²SCAN single point with band energies (10 atoms, 80 k-points, bands at 130 k-points): 25 s on 16 vCPUs (AMD EPYC).", "Our DFT code, r²SCAN single point with band energies, 3 runs (10 atoms): from 19 s (64 k-points, bands at 4 k-points) to 23 s (80 k-points, bands at 5 k-points) on 4 vCPUs (AMD EPYC), summing to 63 s.", "Our DFT code, HSE06 single point with band energies (10 atoms, 64 k-points, bands at 6 k-points): 6.8 min on 16 vCPUs (AMD EPYC).", "Our DFT code, r²SCAN DFPT permittivity and Born charges with their ground state (10 atoms, 25 k-points): 2.1 min on 16 vCPUs (AMD EPYC).", "Our DFT code, r²SCAN DFPT Γ-point phonons with their ground state (10 atoms, 25 k-points): 9.8 min on 16 vCPUs (AMD EPYC).", "pydefect, finite-size charge corrections, 6 runs: 2 to 4 s each on 4 vCPUs, summing to 18 s.", "Its runs, timed or not, include those on the perfect crystal, and the semilocal search for the defect's structures."]}}